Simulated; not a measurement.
{"formula": "C14H12CdN4OS2", "space_group": "C2/c", "property": "Bader charges", "method": {"name": "r²SCAN+rVV10, with Bader's analysis of the density", "program": "our DFT code", "known_error": "In our tests on over 100 crystals, our DFT code's and VASP's mean charges of an element differed by 0.01 e in the median, and by about 0.3 e at most, in perchlorates, where our DFT code's match a calculation with all the electrons."}, "notes": ["Sites are numbered by element in the order of the structure's list, and are given only where an element's atoms differ by 0.05 e or more.", "A Bader charge is not an oxidation state: in a salt it's usually smaller, and in an alloy it also counts how the atoms share the space.", "Our own script averages the atoms' charges, and gives any maximum of the density on a bond between two like atoms of a non-metal or metalloid to those atoms.", "The remaining notes are on the crystal's structure and ground state.", "The gap in r²SCAN+rVV10 is typically 20 to 30% too narrow, by our tests."], "caution": "The crystal's structure or ground state is in some doubt; see the notes after the results.", "values": {"mean_charges_e": {"Cd": 1.25, "C": 0.19, "O": -1.19, "N": -1.3, "H": 0.19, "S": 0.11}, "charges_of_unlike_sites_e": {"C1": -0.03, "C2": 0.44, "C3": 0.59, "C4": -0.01, "C5": -0.02, "C6": 0.36, "C7": -0.01, "N1": -1.4, "N2": -1.2, "H1": 0.43, "H2": 0.08, "H3": 0.05, "H4": 0.44, "H5": 0.08, "H6": 0.08}, "mean_basin_volumes_Å3": {"Cd": 15.6, "C": 10.7, "O": 13.9, "N": 16.4, "H": 5.5, "S": 29.3}}, "structure": {"cell": {"a": 9.447, "b": 7.856, "c": 20.159, "beta": 92.8}, "sites": [["Cd", "4a", 0, 0, 0], ["C", "8f", 0.0629, 0.4491, 0.329], ["C", "8f", 0.1021, 0.3212, 0.2858], ["C", "8f", 0.1467, 0.386, 0.5391], ["C", "8f", 0.1527, 0.1314, 0.6829], ["C", "8f", 0.1665, 0.4633, 0.8663], ["C", "8f", 0.1906, 0, 0.1409], ["C", "8f", 0.2438, 0.2782, 0.2806], ["O", "4e", 0, 0.2276, 0.25], ["N", "8f", 0.0685, 0.2758, 0.5235], ["N", "8f", 0.0847, 0.094, 0.1047], ["H", "8f", 0.0059, 0.1023, 0.3704], ["H", "8f", 0.0482, 0.4798, 0.1665], ["H", "8f", 0.0415, 0.1614, 0.6878], ["H", "8f", 0.1177, 0.2146, 0.0943], ["H", "8f", 0.1357, 0.3664, 0.901], ["H", "8f", 0.2277, 0.3237, 0.7524], ["S", "8f", 0.2506, 0.4563, 0.0624]], "relaxed_in": "r²SCAN+rVV10", "starting_structure": "a measured one from the Crystallography Open Database"}, "ground_state": {"method": "r²SCAN+rVV10", "program": "our DFT code", "energy_above_hull_meV_per_atom": 228, "magnetic_order": "none"}, "notes_on_the_results": {"notes": ["The remaining notes are on the crystal's structure and ground state.", "Its volume ends 5% smaller than in the measured structure from which it began."]}, "run_times": {"this_property": ["Our DFT code, r²SCAN+rVV10 single point with Bader charges (68 atoms, 50 k-points): 41 s on 16 vCPUs (AMD EPYC)."]}}